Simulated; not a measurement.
{"formula": "Cs2BaI4", "space_group": "C2/m", "property": "spin–orbit splittings at the band edges", "method": {"name": "r²SCAN with spin–orbit coupling", "program": "dft", "known_error": "In our tests on 11 semiconductors with no atom heavier than tellurium, r²SCAN's split-off energies were typically 5% under the measured ones (in Carrier and Wei, arXiv:cond-mat/0403409), while its gaps are usually too narrow, and its spin splittings have had only one test against measurement (Sakano et al., arXiv:1205.3005)."}, "notes": ["The bands, and so the gap, were made self-consistent with spin–orbit coupling, with no atom moved.", "The crystal has an inversion, which with time reversal keeps every level twofold, so no band's spins are split.", "Coordinates of k are in the reciprocal axes of the conventional cell.", "The remaining notes are on the crystal's structure and ground state.", "The gap of a halide in r²SCAN+rVV10 is typically 25 to 35% too narrow, by our tests.", "With spin–orbit coupling a gap in r²SCAN+rVV10 is usually too narrow, so it needn't be nearer the real one than the gap without."], "values": {"r²SCAN_gap_without_the_coupling_eV": 3.73, "r²SCAN_gap_with_the_coupling_eV": 3.51, "valence_top_at": "Γ", "conduction_bottom_at": "zone-boundary point k = (1, 0, 0)", "valence_spin_splitting_meV": 0, "valence_spin_splitting_coefficient_α_eV_Å": 0, "conduction_spin_splitting_meV": 0, "conduction_spin_splitting_coefficient_α_eV_Å": 0}, "structure": {"cell": {"a": 14.627, "b": 5.153, "c": 10.377, "beta": 115.28}, "sites": [["Cs", "4i", 0.3488, 0, 0.3321], ["Ba", "2a", 0, 0, 0], ["I", "4i", 0.0711, 0, 0.3581], ["I", "4i", 0.3313, 0, 0.9329]], "relaxed_in": "r²SCAN+rVV10", "starting_structure": "a calculated one from the Alexandria database"}, "ground_state": {"method": "r²SCAN+rVV10", "program": "dft", "energy_above_hull_meV_per_atom": 49, "magnetic_order": "none"}, "notes_on_the_results": {"notes": ["Without the coupling, neither edge is a threefold level that lies clear of the other bands, so no split-off energy is given."]}, "run_times": {"this_property": ["r²SCAN single point, 2 runs (7 atoms): 7 s (30 k-points) and 11 s (108 k-points) on 4 vCPUs (Intel Xeon).", "r²SCAN single point with band energies, 3 runs (7 atoms, 30 k-points): from 7 s (bands at 10 k-points) to 18 s (bands at 74 k-points) on 4 vCPUs (Intel Xeon), summing to 35 s.", "r²SCAN+SOC single point with band energies (7 atoms, 30 k-points, with a search for the band edges over many further k-points): 8 s on 16 vCPUs (AMD EPYC).", "Together these used 5.7 vCPU-minutes."]}}